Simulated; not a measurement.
{"formula": "AgSnSeF", "space_group": "P4/nmm", "property": "lattice thermal conductivity", "of": {"temperature_K": 300}, "method": {"name": "harmonic phonons by finite displacements in r²SCAN", "program": "Our DFT code for the forces and phonopy 4.13 for the interpolation, with our own scripts for the force constants and sums", "known_error": "In our tests of r²SCAN, 11 of 136 crystals with a measured structure had an imaginary mode, and in 7 crystals whose lowest mode was at 20i to 73i cm⁻¹, VASP's lay within 9 cm⁻¹ of it."}, "notes": ["The values leave out spin–orbit coupling.", "The remaining notes are on the crystal's structure and ground state.", "r²SCAN puts Cu's and Ag's filled d levels too high, so such a compound's gap is typically 0.6 to 1.1 eV too narrow, and can close."], "caution": "Some of these results are doubtful; see the notes after them.", "values": {"conductivity_W_per_m_K": null}, "structure": {"origin_choice": 2, "cell": {"a": 4.059, "c": 9.476}, "sites": [["Ag", "2a", 0.75, 0.25, 0], ["Sn", "2c", 0.25, 0.25, 0.3452], ["Se", "2c", 0.25, 0.25, 0.7984], ["F", "2b", 0.75, 0.25, 0.5]], "relaxed_in": "r²SCAN", "starting_structure": "a calculated one from the Open Quantum Materials Database"}, "ground_state": {"method": "r²SCAN", "program": "our DFT code", "energy_above_hull_meV_per_atom": 88, "magnetic_order": "none"}, "notes_on_the_results": {"notes": ["No conductivity was calculated, since the Boltzmann equation needs every phonon to be real.", "There are imaginary modes at 7 of the 7 wavevectors that were calculated. The lowest calculated mode is 97i cm⁻¹ at Γ. It has 40% of its kinetic energy on Sn, 31% on F and 28% on Se, and moves the atoms mostly perpendicular to c. F moves furthest. So the crystal would distort at 0 K, unless zero-point motion prevents it. Heat can make such a structure stable, which harmonic phonons can't show."]}, "run_times": {"this_property": ["Our DFT code, r²SCAN single point, 9 runs (8 atoms, 144 k-points): 11 to 27 s each on 4 vCPUs (AMD EPYC), summing to 3.4 min.", "Our DFT code, r²SCAN single point, 22 runs: from 13 s (16 atoms, 72 k-points) to 30 s (32 atoms, 36 k-points) on 16 vCPUs (AMD EPYC), summing to 7.1 min.", "Our DFT code, r²SCAN DFPT permittivity and Born charges with their ground state (8 atoms, 100 k-points, further k-points of its own for the field's response): 44 s on 4 vCPUs (AMD EPYC).", "phonopy, phonon spectrum and thermal properties from given force constants (8 atoms): 2 s on 4 vCPUs (AMD EPYC).", "phonopy, phonon density of states from given force constants (8 atoms): 1 s on 4 vCPUs (AMD EPYC).", "Together these used 2.2 vCPU-hours."]}}